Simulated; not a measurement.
{"material": "Pm-3m HfIr₃(100) on I4/mmm Mn₃Ga(001)", "family": "joints between two conductors", "design": {"substrate": "Mn3Ga", "film": "HfIr3", "fit": 1}, "method": "One abrupt interface between two stoichiometric slabs in vacuum, at 0 K, with the film strained to the substrate. Indices are on the axes of each space group's standard setting. Each crystal was relaxed beforehand in r²SCAN+rVV10 in VASP. The learned potential PET-MAD ranked its faces and endings, and with D3 chose the arrangement, and but for magnetic metals and some other magnets set the film's thinning and inner displacements and each slab's far face, which DFT holds as they are. r²SCAN+rVV10 in our DFT code (PAW, 480 eV, dipole correction) relaxed up to 6 Å on each side of the interface, and the same atoms of each slab alone, for up to three pairs of endings. The values are those of the pair with the highest work of separation less the cost of its two cuts, which is the potential's less what the bare slabs gain in DFT.", "check_against_measurements": {"summary": "The works were compared with published values for 30 pairs. The 6 pairs of solid elements, whose values rest on estimated surface energies, were 0.27 J/m² off (root mean square), but the 24 of a metal on a carbide, nitride or boride, mostly measured as liquid drops and then raised by 28% (the median by which the solid metals' calculated surface energies exceed their liquids' measured surface tensions), were 1.3 J/m² too high on average, and their differences hardly beat predicting none (1.15 against 1.26 J/m²). The work functions of 41 faces, nearly all of elements, were 0.31 eV off, and 0.11 eV too low on average. Works between other compounds, and the distance, are unchecked. About a fifth of the library was added after this comparison: most of its magnets, ordered alloys and semimetals, every crystal of over 24 atoms, and those with Pr, Nd or a noble gas.", "properties": {"work of separation": {"bar": "missed, with an error in a change of 1.18 J/m², against a bar of 0.45 and 1.44 for predicting no change", "least_change_taken_as_resolved": "1.45 J/m²"}, "contact potential": {"bar": "missed, with an error in a change of 0.41 eV, against a bar of 0.30 and 0.82 for predicting no change", "least_change_taken_as_resolved": "0.45 eV"}}}, "warnings": ["r²SCAN often makes a magnetic metal's moments too large, as it may Mn₃Ga's.", "Nothing tests how far the two crystals would react in time, or whether this interface could be grown. Other faces, endings or oxygen contents can give very different values."], "substrate": {"formula": "Mn3Ga", "space_group": "I4/mmm", "lattice_lengths_A": [3.802, 3.802, 7.279], "face": "(001)", "cells_in_the_ending": 1, "outer_planes_before_relaxing": "Mn₂, MnGa at 1.8 Å", "on_the_relaxed_bare_face": "each element's outermost atom lies at a depth of 0.0 Å for Mn and 2.0 Å for Ga", "bare_work_function_eV": 4.28}, "film": {"formula": "HfIr3", "space_group": "Pm-3m", "lattice_lengths_A": [3.926, 3.926, 3.926], "face": "(100)", "cells_in_the_ending": 1, "outer_planes_before_relaxing": "Ir₂, HfIr at 2.0 Å", "on_the_relaxed_bare_face": "each element's outermost atom lies at a depth of 0.0 Å for Ir and 2.0 Å for Hf", "note": "The lattice lengths are the unstrained crystal's, and the bare levels the strained film's.", "bare_work_function_eV": 5.21}, "fit": "1 cell of HfIr₃(100) on 1 of Mn₃Ga(001), with [001] along [100], in 14.5 Å² and 28 atoms; the film is strained by −3.1% and −3.1% in the plane and +2.6% along its normal", "values": {"work_of_separation_J_per_m2": 6.15, "shortest_distance_across_A": 2.61, "contact_potential_eV": 0.93}, "standard_errors": {}, "definitions": {"work_of_separation_J_per_m2": "The energy to part the interface into two relaxed slabs, with the film still strained.", "shortest_distance_across_A": "The shortest distance between an atom of the substrate and one of the film.", "contact_potential_eV": "The film's work function less the substrate's, on the bare faces that join."}, "search": ["the learned potential PET-MAD, with D3's dispersion, relaxed 32 placings of 4 pairs of endings, and has a work of separation of 8.33 J/m² for this one", "Mn₃Ga ends, before relaxing and in one cell of its face, in Mn₂, MnGa at 1.8 Å", "HfIr₃ ends, before relaxing and in one cell of its face, in Ir₂, HfIr at 2.0 Å", "the potential has no spin, and was given V in place of Mn", "in the search, magnetic Mn₃Ga kept its bulk's structure throughout"], "other_endings": [], "bonding": "shortest distance across 2.61 Å (Ir–Mn, the film's atom first); contacts within 1.17 times their covalent radii and 0.7 Å of both atoms' shortest: Ir–Mn 55.3 per nm² at 2.61–2.66 Å", "magnetism": ["bulk Mn₃Ga is ferrimagnetic, with 3.7 µB on Mn (opposed) and 2.9 µB on Mn and 2.0 µB for each formula unit, which came lowest from 10 collinear starts in VASP's r²SCAN before it was relaxed, by 82 meV for each magnetic atom; longer and non-collinear orders weren't tried, and the real crystal's may differ", "in our DFT code's spheres, which differ from VASP's, its magnetic atoms nearest the interface have 3.5 µB on Mn, against 4.0 µB on Mn at the bare face; inside the slab they have 2.9 to 3.6 µB on Mn", "with spins started as in the bulk, the joined cell has 8.6 µB, and its parts 10.1"], "moments_of_the_structures_atoms_bohr_magnetons": [-3.95, 0.06, 2.81, 2.8, -3.58, -0.08, 2.94, 2.92, -3.57, -0.08, 2.66, 2.67, -3.62, -0.09, 3.47, 3.51, -0.01, 0.01, 0.03, 0.02, -0.0, -0.0, -0.03, -0.03, -0.03, -0.04, 0.06, 0.0], "structure": {"cell_A": [[3.802, 0.0, 0.0], [0.0, 3.802, 0.0], [0.0, 0.0, 38.4]], "symbols": "Mn Ga Mn Mn Mn Ga Mn Mn Mn Ga Mn Mn Mn Ga Mn Mn Hf Ir Ir Ir Hf Ir Ir Ir Hf Ir Ir Ir", "substrate_atoms": 16, "positions_from_the_learned_potential_A": [[0.0, 0.0, 6.89], [1.9, 1.9, 6.89], [0.0, 1.9, 8.7], [1.9, 0.0, 8.7], [1.9, 1.9, 10.52], [0.0, 0.0, 10.52], [1.9, 0.0, 12.34], [0.0, 1.9, 12.34], [0.0, 0.0, 14.16], [1.9, 1.9, 14.16], [0.0, 1.9, 15.98], [1.9, 0.0, 15.98], [1.9, 1.9, 17.8], [0.0, 0.0, 17.8], [1.9, 0.0, 19.62], [0.0, 1.9, 19.62], [3.8, 1.9, 31.51], [1.9, 3.8, 31.48], [1.9, 1.9, 29.51], [0.0, 0.0, 29.51], [3.8, 1.9, 27.47], [1.9, 0.0, 27.51], [1.9, 1.9, 25.48], [3.8, 0.0, 25.48], [3.8, 1.9, 23.49], [1.9, 0.0, 23.48], [1.9, 1.9, 21.38], [3.8, 0.0, 21.37]], "relaxed_positions_A": [[0.0, 0.0, 6.89], [1.9, 1.9, 6.89], [0.0, 1.9, 8.7], [1.9, 0.0, 8.7], [1.9, 1.9, 10.52], [0.0, 0.0, 10.52], [1.9, 0.0, 12.34], [0.0, 1.9, 12.34], [0.0, 0.0, 14.16], [1.9, 1.9, 14.16], [0.0, 1.9, 15.95], [1.9, -0.0, 15.95], [1.9, 1.9, 17.74], [0.0, -0.0, 17.7], [1.9, -0.0, 19.61], [0.0, 1.9, 19.64], [3.8, 1.9, 31.56], [1.9, 3.8, 31.53], [1.9, 1.9, 29.56], [0.0, -0.0, 29.56], [3.8, 1.9, 27.52], [1.9, 0.0, 27.56], [1.9, 1.9, 25.52], [3.8, 0.0, 25.52], [3.8, 1.9, 23.51], [1.9, 0.0, 23.46], [1.9, 1.9, 21.46], [3.8, 0.0, 21.43]], "largest_force_eV_per_A": 0.029}, "run_times": ["structure search with the learned potential PET-MAD and D3 (28 atoms): 61 s on 16 vCPUs (AMD EPYC).", "r²SCAN+rVV10 relaxation of a slab in our DFT code (28 atoms): 806 s on 16 vCPUs (Intel Xeon).", "r²SCAN+rVV10 single point of a slab in our DFT code (28 atoms): 742 s on 16 vCPUs (Intel Xeon).", "r²SCAN+rVV10 relaxation of a slab in our DFT code, 2 runs (12 to 16 atoms): 33 to 71 s each on 16 vCPUs (AMD EPYC, Intel Xeon).", "r²SCAN+rVV10 single point of a slab in our DFT code, 2 runs (12 to 16 atoms): 12 to 44 s each on 16 vCPUs (AMD EPYC, Intel Xeon)."]}